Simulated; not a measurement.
{"formula": "Ag5HgSbO6", "space_group": "P-31c", "property": "Mössbauer parameters", "of": {"nucleus": "121Sb"}, "method": {"name": "r²SCAN", "program": "dft", "known_error": "In our tests its isomer shifts missed 16 measured ones by 0.5 mm/s on average, and its quadrupole couplings missed 83 measured ones of various elements, three of them Sb's, by 10% in the median."}, "notes": ["The parameters are for atoms at rest. Velocities are for the γ ray of 37.13 keV. The coupling is eQVzz, for the ground level's tabulated quadrupole moment Q of −543 mb (Stone, IAEA, INDC(NDS)-0833, 2021).", "The isomer shift is against InSb, from the density at the nucleus by a straight line that is fitted to the measured shifts of 16 sites. In our tests that line put InSb itself at +0.47 mm/s, and not at zero. How well it ranks similar crystals hasn't been tested.", "Spin–orbit coupling is left out, which can move the gradients at and beside Hg and Sb. In our tests it moved some heavy elements' by next to nothing, and Bi's in Bi₂Se₃ by over half.", "The remaining notes are on the crystal's structure and ground state.", "r²SCAN puts Cu's and Ag's filled d levels too high, so such a compound's gap is typically 0.8 to 1.5 eV too narrow, and can close."], "structure": {"cell": {"a": 5.935, "c": 12.35}, "sites": [["Ag", "4e", 0, 0, 0.1185], ["Ag", "6g", 0.5, 0, 0], ["Hg", "2c", "1/3", "2/3", 0.25], ["Sb", "2d", "2/3", "1/3", 0.25], ["O", "12i", 0.0471, 0.3958, 0.658]], "relaxed_in": "r²SCAN", "starting_structure": "a calculated one from the Materials Project"}, "values": {"sites": {"Sb": {"isomer_shift_mm_per_s": 7.17, "quadrupole_coupling_mm_per_s": 0.29, "Vzz_1e21_V_per_m2": -0.65, "asymmetry": 0, "Vzz_axis": "along c"}}}, "ground_state": {"method": "r²SCAN", "program": "dft", "energy_above_hull_meV_per_atom": 0, "magnetic_order": "none"}, "notes_on_the_results": {"notes": ["By Löwdin's projections, Sb's valence shell holds 1.03 s and 1.81 p electrons, of which the p orbital along the axis of Vzz holds 0.61 electrons, and the two across it 0.60 each on average. These counts move charge from anions to cations, so they compare only between sites with like neighbours, and to about 0.03 electron. In our tests an imbalance of under 0.2 electron followed the gradient poorly. In a few test crystals an s electron was worth about −19 mm/s of shift, and a p electron +1.", "The remaining notes are on the crystal's structure and ground state.", "Spin–orbit coupling takes the ground state's density of states at the Fermi level from 0.03 to 0.00 per eV per atom."]}, "run_times": {"this_property": ["r²SCAN single point with electric field gradients, 2 runs (26 atoms): 12 s (196 k-points) and 14 s (324 k-points) on 16 vCPUs (AMD EPYC).", "r²SCAN single point (26 atoms, 294 k-points): 26 s on 16 vCPUs (AMD EPYC).", "Together these used 14 vCPU-minutes."]}}